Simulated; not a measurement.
{"property": "XPS core-level shifts at a defect", "host": "Hf₀.₅Zr₀.₅O₂ in hafnia's polar orthorhombic form, with Hf and Zr in alternate (001) planes", "formula": "HfZrO4", "space_group": "Pc", "defect": "Ta on a site of Hf next to a vacancy of Hf", "symbol": "Ta_Hf–v_Hf(-1)", "charge": -1, "series": ["Core-level shifts of Ta in Hf₀.₅Zr₀.₅O₂ in hafnia's polar orthorhombic form, with Hf and Zr in alternate (001) planes", "Core-level shifts of the host's atoms around a guest on a site of Hf next to a vacancy of Hf in Hf₀.₅Zr₀.₅O₂ in hafnia's polar orthorhombic form, with Hf and Zr in alternate (001) planes"], "method": "Every value is calculated by DFT, and not measured, in the plane-wave PAW program VASP 6.6.1. The cell has 144 sites, on a lattice from r²SCAN in our DFT code, with one mean-value k-point, a cutoff of 410 eV and the PAW files Hf_sv_GW, O, Ta_pv and Zr_sv. The start is the lowest state of this charge in an earlier search of many sites, shapes and spins, in r²SCAN and HSE06. Its relaxation is in the meta-GGA r²SCAN, as a closed shell. That state's bonds, charges and core levels are used to choose at most three atoms, within 5.5 Å of the defect. On that structure, r²SCAN, the screened hybrid HSE06 and the GGA PBEsol give each one's binding energy as the difference of two total energies (ΔSCF), without and with a whole core hole. Its electron leaves the cell, the valence electrons relax, and the atoms and the other core electrons are held. The hole has no spin, and there is no spin–orbit coupling. Such an energy holds a constant of the PAW file, so only its shift is given, from a reference in the same supercell. Our own code aligns each cell with the perfect one by its far atoms' core levels, and takes out the potential of a charged defect's images, as Kumagai and Oba's point charges (Phys. Rev. B 89, 195205) in the crystal's calculated static permittivity. Bader charges are from critic2, with the smooth valence density summed in the whole density's basins, so they can differ from all-electron ones. The warm-ups start from neutral atoms' density, which in a charged cell draws a harmless warning from VASP's mixer (BRMIX).", "definitions": "A positive shift is to a higher binding energy. It's that between two peaks of one sample, with one Fermi level, in the limit of few defects. A defect that moves the Fermi level also moves all the peaks together, which isn't counted. A charged defect's own potential is counted, with no screening by free carriers or by a nearby defect of the other sign. The initial-state part is from the Kohn–Sham core level in the ground state, and the screening part is the rest, which is negative where the electrons screen the hole better than at the reference. The final state is the one that an SCF with a closed shell reached, and there are no satellites, widths or intensities. Few atoms lie beside a dilute defect, so a shift doesn't show that its peak could be seen. A small v is a vacancy.", "lab_check": "This method missed its lab check, whose mark was a mean miss of 25%. On 36 shifts of a host's atom with one or two known bonds changed, r²SCAN's mean miss was 0.63 eV, or 56% of the measured shifts' mean size (59% in HSE06 and 52% in PBEsol). Of the 34 that were measured at 0.3 eV or more, it gave 33 the right sign and 1 almost no shift, but it gave the smaller shift of Si–H in silicon the wrong sign. All are lines of O, C, Si, Ge or As, so no metal's line was checked, and none was measured at a lone defect in a bulk crystal. They are of the same bond at a surface, at an interface or in a film, where its strain, screening and charge differ. Our shift was too large in 13 of the 14 where our defect was charged (mostly O–H), and too small in 15 of the 22 where it was neutral. On 6 shifts between two forms of a guest, mostly in heavily doped or implanted samples, r²SCAN's mean miss was 2.55 eV (89%), with every sign right. Most of that miss is from two shifts in SiO₂ between forms of opposite charge, which it made about 2.5 times too large.", "known_error": "In our tests in r²SCAN, a cell about twice as large moved 35 shifts at 16 charged defects by a mean 0.02 eV (1.5% of their mean size) and at most 0.08, and 12 shifts at 6 neutral ones by a mean 0.04 eV (6%) and at most 0.15, at a deep defect in silicon. A cutoff of 600 eV with harder PAW files for the light elements moved 20 shifts by a mean 0.01 eV (0.7%). Like atoms' core levels in the perfect cells differ by up to 0.04 eV, and mostly by under 0.01, so a shift of under 0.1 eV means little. Searching 61 defects again, with three times the random moves, found a lower state at 7 of their 183 stable charges (4%).", "notes": ["In our test on one pair of gas molecules, the frozen core of this PAW file for Ta made the Ta 4f shift 16% larger than all-electron ΔSCF's in PySCF.", "In our tests on a few gas molecules, this PAW file for Hf, with its frozen core, made Hf 4f shifts from the HfO₂ molecule's line about 0.3 eV (19%) larger than all-electron ΔSCF's in PySCF."], "lines": [{"line": "Ta 4f", "atom": "Ta1", "which": "the defect's own Ta", "neighbours_in_r²SCAN": "7 O at 1.95 to 2.19 Å", "Bader_charge_in_r²SCAN_e": 2.93, "against": "the line of Ta_Hf(+1) in the same crystal", "shift_eV": {"r²SCAN": -0.57, "HSE06": -0.61, "PBEsol": -0.54}, "agreement_between_methods": "The three methods agree on the sign. They span 0.07 eV, or 12% of their mean size.", "parts_in_r²SCAN_eV": {"initial_state": -0.58, "screening": 0.01}, "alignment_and_images_included_in_r²SCAN_eV": -0.48, "reference_sites_in_r²SCAN": [{"neighbours": "7 O at 1.93 to 2.21 Å", "Bader_charge_e": 2.94}]}, {"line": "O 1s", "atom": "O2", "which": "the O whose bonds the defect changes most, or one of several such, which is on or near a site of its own, 1.7 Å from the nearest part of the defect", "neighbours_in_r²SCAN": "1 O at 1.48 Å and 1 Zr at 2.14 Å", "Bader_charge_in_r²SCAN_e": -0.63, "against": "the line of O on the same kind of site in the perfect crystal", "shift_eV": {"r²SCAN": 1.23, "HSE06": 1.3, "PBEsol": 1.14}, "shift_from_the_mean_line_of_all_its_sites_eV": {"r²SCAN": 1.01, "HSE06": 1.06, "PBEsol": 0.91}, "agreement_between_methods": "The three methods agree on the sign. They span 0.16 eV, or 13% of their mean size.", "parts_in_r²SCAN_eV": {"initial_state": 1.12, "screening": 0.11}, "alignment_and_images_included_in_r²SCAN_eV": -0.39, "reference_sites_in_r²SCAN": [{"share": 0.25, "neighbours": "2 Hf at 2.12 to 2.24 Å and 2 Zr at 2.15 to 2.26 Å", "Bader_charge_e": -1.34, "shift_from_the_mean_eV": 0.21}, {"share": 0.25, "neighbours": "2 Hf at 2.13 to 2.25 Å and 2 Zr at 2.13 to 2.26 Å", "Bader_charge_e": -1.34, "shift_from_the_mean_eV": 0.23}, {"is_this_atom's": true, "share": 0.25, "neighbours": "2 Hf at 2.04 to 2.13 Å and 1 Zr at 2.17 Å", "Bader_charge_e": -1.32, "shift_from_the_mean_eV": -0.22}, {"share": 0.25, "neighbours": "2 Zr at 2.04 to 2.16 Å and 1 Hf at 2.13 Å", "Bader_charge_e": -1.32, "shift_from_the_mean_eV": -0.22}]}, {"line": "Hf 4f", "atom": "Hf19", "which": "the Hf whose bonds the defect changes most, or one of several such, which is on or near a site of its own, 3.9 Å from the nearest part of the defect", "neighbours_in_r²SCAN": "6 O at 2.01 to 2.22 Å", "Bader_charge_in_r²SCAN_e": 2.61, "against": "the line of Hf in the perfect crystal", "shift_eV": {"r²SCAN": -0.03, "HSE06": -0.01, "PBEsol": -0.03}, "agreement_between_methods": "The three methods agree that it's within 0.1 eV of zero. They span 0.02 eV.", "parts_in_r²SCAN_eV": {"initial_state": -0.04, "screening": 0.01}, "alignment_and_images_included_in_r²SCAN_eV": -0.38, "reference_sites_in_r²SCAN": [{"neighbours": "7 O at 2.04 to 2.25 Å", "Bader_charge_e": 2.66}]}], "structure_in_r²SCAN": {"shape": "One Ta lies on a 7-fold site of Hf, with 7 O at 1.95 to 2.19 Å. A 7-fold site of Hf is empty, 3.45 Å from the Ta. Of the host's other atoms, these have drawn together: O–O from 2.72 to 1.48 Å. Of the host's other atoms, these have drawn apart: O–Hf from 2.14 to 3.18 Å.", "largest_force_eV_per_Å": 0.04, "triplet_above_the_closed_shell_at_this_structure_and_k_point_eV": 3.08, "nearest_and_most_shifted_atoms": {"columns": "atom, x, y and z (Å from the defect's middle), Bader charge (e), and initial-state shift (eV; Hf 4f, O 1s, Ta 4f and Zr 3d) from its own site in the perfect crystal, or for one of the defect's own atoms from its reference", "rows": ["Ta1 1.293 -1.145 -0.013 +2.93 -0.58", "O2 -1.292 2.601 -0.821 -0.63 +1.12", "O3 0.076 -0.363 1.300 -1.23 -0.30", "O4 0.514 -2.870 -0.574 -1.28 +0.13", "O5 -0.015 -0.432 -1.334 -1.25 -0.43", "O6 2.373 0.187 -1.203 -1.31 +0.08", "O7 0.175 2.379 -0.878 -0.77 +1.92", "O8 3.040 -2.157 -0.677 -1.31 +0.12", "O9 1.873 -2.227 1.753 -1.31 -0.15", "O10 2.582 0.117 1.235 -1.32 +0.00", "O11 -2.806 0.114 1.315 -1.25 -0.90", "O12 -3.008 -0.008 -1.382 -1.26 -0.71", "O13 -0.785 2.066 2.275 -1.23 -0.69", "O14 -3.402 2.881 1.829 -1.32 -0.07", "O15 -0.798 -2.932 1.877 -1.32 -0.27", "Zr16 -1.630 -1.115 2.472 +2.67 -0.29", "Hf17 -3.909 -1.159 0.019 +2.65 -0.45", "Zr18 -1.625 3.791 2.585 +2.64 -0.42", "Hf19 -4.043 3.891 0.119 +2.61 -0.04"]}, "references": {"Ta_Hf(+1)": "One Ta lies on a 7-fold site of Hf, with 7 O at 1.93 to 2.21 Å."}, "primitive_cell_Å": ["0.0000 5.0511 0.0000", "-0.0077 0.0000 5.0781", "5.2654 0.0000 -0.0080"], "supercell_matrix": [[-2, 1, -1], [1, -2, -1], [-1, -2, 1]], "nearest_image_Å": 12.5}, "run_times": ["r²SCAN relaxation in VASP, with core levels and a triplet's single point, 2 runs (143 to 144 atoms): 1,055 to 1,532 s each on 16 vCPUs (Intel Xeon).", "r²SCAN relaxation of the perfect cell in VASP, with core levels (144 atoms): 748 s on 16 vCPUs (AMD EPYC).", "r²SCAN single point in VASP, and its Bader charges in critic2, 3 runs (143 to 144 atoms): 243 to 354 s each on 16 vCPUs (AMD EPYC).", "r²SCAN single points without a core hole and with each, in VASP, from a semilocal warm-up, 4 runs (143 to 144 atoms): 438 to 1,071 s each on 16 vCPUs (AMD EPYC, Intel Xeon).", "HSE06 single point without a core hole, in VASP, from a semilocal warm-up, 3 runs (143 to 144 atoms): 1,276 to 2,314 s each on 16 vCPUs (AMD EPYC, Intel Xeon).", "HSE06 single point with a core hole, in VASP, from a semilocal warm-up, 9 runs (143 to 144 atoms): 953 to 1,685 s each on 16 vCPUs (AMD EPYC, Intel Xeon).", "PBEsol single points without a core hole and with each, in VASP, from a semilocal warm-up, 4 runs (143 to 144 atoms): 208 to 459 s each on 16 vCPUs (AMD EPYC, Intel Xeon).", "PBEsol single point without a core hole, in VASP, from a semilocal warm-up (144 atoms): 122 s on 16 vCPUs (AMD EPYC)."]}